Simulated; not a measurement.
{"formula": "ReB4", "space_group": "P6_3/mmc", "property": "relaxed structure and ground state", "method": {"name": "PBE", "program": "dft", "in_general": "The crystal is relaxed with density functional theory in a plane-wave PAW code, using PBE, a GGA functional, with spin. DFT starts from a learned potential's guess (PET-MAD or PET-OMat) where that lies near the starting structure, and from the starting structure too where the guess goes far. A few collinear magnetic orders are tried wherever a moment survives, and the relaxation keeps the starting symmetry unless such an order lowers it. All this is at 0 K, for perfectly ordered crystals, without zero-point energy, spin–orbit coupling, a Hubbard U or long-range dispersion forces."}, "structure": {"cell": {"a": 2.935, "c": 10.827}, "sites": [["Re", "2c", "1/3", "2/3", 0.25], ["B", "4f", "1/3", "2/3", 0.0419], ["B", "4f", "1/3", "2/3", 0.6152]], "relaxed_in": "PBE", "starting_structure": "a guess, made by putting its elements into the structure of WB4 from the Open Quantum Materials Database", "before_relaxation": {"space_group": "P6_3/mmc", "cell": {"a": 2.951, "c": 10.999}, "sites": [["Re", "2c", "1/3", "2/3", 0.25], ["B", "4f", "1/3", "2/3", 0.0454], ["B", "4f", "1/3", "2/3", 0.6109]]}}, "values": {"volume_Å3_per_atom": 8.08, "density_g_per_cm3": 9.43, "formation_energy_eV_per_atom": -0.19, "band_gap_eV": 0.0, "magnetic_order": "none"}, "notes_on_the_results": {"notes": ["Relaxed ReB₄: space group P6_3/mmc, 10 atoms in the primitive cell, 8.08 Å³ per atom, 9.43 g/cm³", "Neighbours: Re has 8 B (6 at 2.24 and 2 at 2.25 Å) and 6 Re at 2.94 Å. B1 has 7 B (1 at 1.70, 3 at 1.87 and 3 at 1.92 Å) and 1 Re at 2.25 Å. B2 has 4 B (1 at 1.70 and 3 at 1.87 Å) and 3 Re at 2.24 Å.", "Formation energy: −0.190 eV per atom, from hcp Re (space group P6_3/mmc) and α-rhombohedral B (space group R-3m).", "Magnetism: no moments survive from a start with parallel spins.", "Band gap (PBE): none, so it is a metal. The density of states at the Fermi level, averaged over about 0.1 eV, is 0.20 per eV per atom."]}, "run_times": {"this_calculation": ["The learned potential PET-MAD, first guess at the structure, which DFT may not use (10 atoms): 10 s on 4 vCPUs (AMD EPYC).", "PBE single point, 4 runs (10 atoms): from 3 s (576 k-points, light settings) to 6 s (1,445 k-points) on 4 vCPUs (AMD EPYC), summing to 17 s.", "PBE relaxation (10 atoms, 676 k-points, 6 steps): 7 s on 4 vCPUs (AMD EPYC).", "PBE relaxation (10 atoms, 1,445 k-points, 5 steps): 4 s on 16 vCPUs (AMD EPYC).", "PBE single point with band energies (10 atoms, 676 k-points, bands at 216 k-points): 9 s on 4 vCPUs (AMD EPYC).", "Together these used 3.9 vCPU-minutes."]}}